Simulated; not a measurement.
{"material": "amorphous Ti₀.₆P₀.₄O₂.₂ on GaN", "family": "amorphous insulators on GaN and silicon carbide", "design": {"channel": "GaN", "host": "Ti", "guest": "P", "share": 0.4, "nitrogen": 0}, "what": "one cell of amorphous Ti₀.₆P₀.₄O₂.₂", "formula": "Ti21O77P14", "method": "Quenched from the melt with the learned potential PET-MAD, which also gave the vibrations, and relaxed with its cell in r²SCAN (our DFT code). The gap with vibrations is from one snapshot, so its difference from the gap at rest is noisy. A gap is at Γ. It passes over one filled level for every 20 anions, and up to as many empty ones that are spread over fewer than ten atoms. The optical permittivity is from r²SCAN in VASP.", "check_against_measurements": {"summary": "Barriers for holes were compared with 18 photoemission values from three groups, mostly of simple oxides on GaN. A change of insulator within one group's values was 0.63 eV off, against 1.03 eV for predicting no change, but among the metal oxides alone it was hardly better than predicting no change. Barriers for electrons failed the same check (1.6 eV off, no better than no change), and oxynitrides, the interface's own dipole and the other properties are unchecked.", "properties": {"barrier for holes": {"bar": "missed, with an error in a change of 0.63 eV, where 0.5 was allowed and predicting no change gives 1.03", "least_change_taken_as_resolved": "0.65 eV"}}, "failed": {"barrier for electrons": "an error in a change of 1.63 eV, against a bar of 0.50 and 1.60 for predicting no change"}}, "known_limit": "Against 12 measured cases on GaN and SiC, ten of this method's conduction edges were within about 0.8 eV, as often high as low. MgO's was about 3 eV too low, and that of an oxide of Al and Ti 1.5 eV too high. So a change in the barrier for electrons between insulators was no better than predicting none.", "caveats": ["By our own rule, a cell is partly crystallised if its cations' strongest Bragg peak is over half a perfect crystal's. Glassy ones have 0.15 to 0.4 of it, and some lie between.", "The hybrid's gaps of these glasses can miss those of real films by about 2 eV either way. Silica's is 9.9 eV against a measured 8.9 (Afanas'ev and Stesmans, 2000), and MgO's barriers on GaN are 2.3 eV for holes and 0.1 for electrons, against a measured 1.2 and 2.8 (Supardan and colleagues, 2019)."], "quench_ps": 14.7, "partly_crystallised": false, "density_g_cm3": 2.647, "optical_permittivity_zz": 3.279, "gap_ev": {"r2scan": 3.508, "hse06": 4.739, "dielectric_dependent_pbe0": 6.064, "dielectric_dependent_pbe0_with_vibrations": 5.924}, "cations": {"P": {"anions_around": 4.0, "median_bond_angstrom": 1.537}, "Ti": {"anions_around": 4.952, "median_bond_angstrom": 1.888}}, "largest_force_left_ev_angstrom": 0.044, "structure_from_learned_potential": {"lattice_angstrom": [[11.888, 0.0, 0.0], [0.0, 11.888, 0.0], [0.0, 0.0, 11.888]], "sites_fractional": [["O", 0.8689, 0.9586, 0.7559], ["P", 0.9154, 0.8692, 0.0476], ["P", 0.8634, 0.3791, 0.9917], ["P", 0.8831, 0.5236, 0.7926], ["Ti", 0.3241, 0.946, 0.7393], ["O", 0.5031, 0.0923, 0.4058], ["O", 0.9446, 0.6343, 0.7858], ["O", 0.7779, 0.1845, 0.0961], ["Ti", 0.6881, 0.6658, 0.6958], ["O", 0.6222, 0.0296, 0.0146], ["O", 0.5212, 0.2149, 0.6395], ["O", 0.5706, 0.2912, 0.4192], ["Ti", 0.4366, 0.3053, 0.1269], ["O", 0.2959, 0.8276, 0.8536], ["O", 0.4593, 0.0254, 0.7172], ["O", 0.3024, 0.2928, 0.0633], ["O", 0.1478, 0.1364, 0.4584], ["O", 0.899, 0.6209, 0.2808], ["O", 0.9786, 0.327, 0.5028], ["P", 0.3631, 0.9062, 0.1785], ["Ti", 0.9538, 0.757, 0.2829], ["Ti", 0.905, 0.3029, 0.6296], ["P", 0.0914, 0.4322, 0.2758], ["P", 0.682, 0.9276, 0.0577], ["O", 0.9917, 0.9537, 0.1045], ["O", 0.4774, 0.93, 0.2272], ["O", 0.7641, 0.7699, 0.7724], ["O", 0.1284, 0.4054, 0.1547], ["O", 0.9364, 0.4232, 0.7319], ["P", 0.4471, 0.57, 0.2121], ["O", 0.8529, 0.1612, 0.6847], ["Ti", 0.8178, 0.4953, 0.2494], ["O", 0.3815, 0.8681, 0.0491], ["O", 0.5428, 0.6409, 0.7334], ["O", 0.6387, 0.7432, 0.3194], ["O", 0.9638, 0.4209, 0.2843], ["Ti", 0.9118, 0.8039, 0.7875], ["O", 0.7795, 0.1087, 0.872], ["O", 0.7092, 0.9719, 0.4091], ["O", 0.4666, 0.4576, 0.1502], ["Ti", 0.1249, 0.1576, 0.7784], ["O", 0.3372, 0.017, 0.8989], ["Ti", 0.6492, 0.723, 0.1647], ["Ti", 0.374, 0.3009, 0.6282], ["O", 0.3074, 0.8096, 0.237], ["O", 0.3601, 0.2071, 0.7566], ["O", 0.4946, 0.5635, 0.3303], ["O", 0.8081, 0.9399, 0.0137], ["Ti", 0.0049, 0.8656, 0.5336], ["Ti", 0.6726, 0.1862, 0.9686], ["O", 0.6405, 0.1311, 0.2518], ["O", 0.4298, 0.2401, 0.2707], ["O", 0.7544, 0.3457, 0.3095], ["O", 0.5591, 0.1693, 0.8439], ["O", 0.7207, 0.5968, 0.1623], ["Ti", 0.145, 0.2886, 0.0385], ["O", 0.1811, 0.9211, 0.011], ["O", 0.6947, 0.6992, 0.5497], ["O", 0.8776, 0.4953, 0.9218], ["O", 0.1143, 0.0069, 0.2984], ["O", 0.5031, 0.6661, 0.1448], ["O", 0.9841, 0.7559, 0.4391], ["O", 0.8555, 0.1069, 0.3367], ["O", 0.1316, 0.5514, 0.3112], ["O", 0.8811, 0.775, 0.1255], ["O", 0.3179, 0.6269, 0.6199], ["O", 0.8285, 0.419, 0.1076], ["P", 0.1848, 0.0211, 0.4095], ["Ti", 0.1264, 0.2817, 0.5022], ["Ti", 0.5925, 0.0049, 0.3093], ["O", 0.4664, 0.7059, 0.5107], ["O", 0.6859, 0.9165, 0.1867], ["O", 0.723, 0.534, 0.3837], ["O", 0.2936, 0.0135, 0.1685], ["O", 0.2627, 0.7259, 0.4421], ["O", 0.1484, 0.3501, 0.3591], ["P", 0.8363, 0.9887, 0.3873], ["Ti", 0.6117, 0.6436, 0.4281], ["Ti", 0.4649, 0.5618, 0.6309], ["O", 0.5556, 0.2552, 0.0495], ["O", 0.0984, 0.7567, 0.2351], ["O", 0.4246, 0.4299, 0.6869], ["O", 0.9627, 0.8268, 0.9358], ["O", 0.0111, 0.8116, 0.6742], ["O", 0.2302, 0.3425, 0.595], ["O", 0.3199, 0.5913, 0.2136], ["O", 0.3749, 0.2494, 0.4724], ["O", 0.7657, 0.3204, 0.931], ["O", 0.9768, 0.3225, 0.9924], ["O", 0.1335, 0.9345, 0.4942], ["Ti", 0.772, 0.2058, 0.2413], ["P", 0.2954, 0.9098, 0.954], ["P", 0.87, 0.0832, 0.7872], ["Ti", 0.6776, 0.3981, 0.4565], ["O", 0.2043, 0.0301, 0.7197], ["O", 0.8799, 0.8998, 0.3074], ["O", 0.7691, 0.3502, 0.5637], ["O", 0.99, 0.1041, 0.8371], ["O", 0.8961, 0.9772, 0.5015], ["O", 0.115, 0.1558, 0.1054], ["P", 0.482, 0.1519, 0.7449], ["P", 0.4686, 0.2163, 0.3925], ["O", 0.6431, 0.8103, 0.0214], ["O", 0.3059, 0.0042, 0.3971], ["P", 0.3417, 0.7306, 0.5447], ["O", 0.1629, 0.2537, 0.8899], ["Ti", 0.1342, 0.0135, 0.1427], ["Ti", 0.2181, 0.6842, 0.2945], ["O", 0.7627, 0.5356, 0.7459], ["O", 0.5753, 0.5039, 0.532], ["O", 0.0624, 0.2285, 0.6635], ["O", 0.33, 0.8392, 0.613]]}, "structure_after_r2scan": {"lattice_angstrom": [[12.14, 0.328, -0.157], [0.328, 11.787, -0.442], [-0.157, -0.442, 11.734]], "sites_fractional": [["O", 0.9091, 0.9546, 0.7173], ["P", 0.9287, 0.8686, 0.0441], ["P", 0.8614, 0.3742, 0.9904], ["P", 0.8771, 0.5228, 0.7971], ["Ti", 0.328, 0.9498, 0.7527], ["O", 0.4842, 0.1033, 0.3867], ["O", 0.945, 0.627, 0.808], ["O", 0.7812, 0.1708, 0.0934], ["Ti", 0.689, 0.6848, 0.6963], ["O", 0.6304, 0.015, 0.9989], ["O", 0.5092, 0.186, 0.624], ["O", 0.5858, 0.2837, 0.4185], ["Ti", 0.442, 0.2989, 0.1135], ["O", 0.2786, 0.8292, 0.8488], ["O", 0.4609, 0.0184, 0.733], ["O", 0.3019, 0.2837, 0.0676], ["O", 0.1754, 0.1468, 0.4634], ["O", 0.8905, 0.6363, 0.281], ["O", 0.975, 0.313, 0.496], ["P", 0.3559, 0.8905, 0.1863], ["Ti", 0.9607, 0.7623, 0.2806], ["Ti", 0.903, 0.2972, 0.6215], ["P", 0.0861, 0.4415, 0.2927], ["P", 0.683, 0.91, 0.0461], ["O", 0.9839, 0.967, 0.1103], ["O", 0.4736, 0.9188, 0.216], ["O", 0.7788, 0.7857, 0.7678], ["O", 0.1236, 0.4023, 0.1709], ["O", 0.9326, 0.4202, 0.7307], ["P", 0.4427, 0.564, 0.2006], ["O", 0.8559, 0.1617, 0.6826], ["Ti", 0.8161, 0.5068, 0.2521], ["O", 0.3578, 0.8458, 0.0528], ["O", 0.549, 0.6565, 0.734], ["O", 0.6136, 0.7531, 0.3199], ["O", 0.961, 0.4352, 0.2973], ["Ti", 0.9279, 0.7905, 0.7816], ["O", 0.7954, 0.0779, 0.8605], ["O", 0.6982, 0.9794, 0.4012], ["O", 0.4684, 0.4515, 0.1277], ["Ti", 0.1212, 0.1666, 0.7805], ["O", 0.3391, 0.0088, 0.9204], ["Ti", 0.6259, 0.7257, 0.1596], ["Ti", 0.3807, 0.3036, 0.6374], ["O", 0.321, 0.7942, 0.2498], ["O", 0.3867, 0.2224, 0.776], ["O", 0.498, 0.5594, 0.3179], ["O", 0.8083, 0.9146, 0.0144], ["Ti", 0.9945, 0.884, 0.5556], ["Ti", 0.6847, 0.1705, 0.9594], ["O", 0.6299, 0.1234, 0.2371], ["O", 0.4389, 0.2647, 0.2652], ["O", 0.7521, 0.3488, 0.3006], ["O", 0.5895, 0.1618, 0.8229], ["O", 0.714, 0.6082, 0.1629], ["Ti", 0.1482, 0.2876, 0.0506], ["O", 0.171, 0.9334, 0.0125], ["O", 0.685, 0.7102, 0.55], ["O", 0.858, 0.4892, 0.9214], ["O", 0.1056, 0.0097, 0.3146], ["O", 0.4883, 0.6595, 0.1355], ["O", 0.9904, 0.7855, 0.4371], ["O", 0.8396, 0.1077, 0.337], ["O", 0.125, 0.5629, 0.3205], ["O", 0.9238, 0.7655, 0.1105], ["O", 0.329, 0.6266, 0.6193], ["O", 0.8243, 0.4205, 0.1081], ["P", 0.1786, 0.0163, 0.4273], ["Ti", 0.1276, 0.2871, 0.5154], ["Ti", 0.5827, 0.0056, 0.2989], ["O", 0.4613, 0.7107, 0.5076], ["O", 0.6773, 0.9035, 0.1772], ["O", 0.7211, 0.5421, 0.3821], ["O", 0.2815, 0.9985, 0.1903], ["O", 0.2555, 0.7247, 0.4507], ["O", 0.1438, 0.3667, 0.3809], ["P", 0.8231, 0.9905, 0.3831], ["Ti", 0.6008, 0.6532, 0.4238], ["Ti", 0.4754, 0.5625, 0.6341], ["O", 0.5621, 0.2401, 0.0378], ["O", 0.1086, 0.7646, 0.2385], ["O", 0.4437, 0.4319, 0.6899], ["O", 0.9799, 0.8426, 0.9266], ["O", 0.0162, 0.7763, 0.6633], ["O", 0.2345, 0.337, 0.6185], ["O", 0.3165, 0.5776, 0.2093], ["O", 0.3885, 0.2874, 0.4701], ["O", 0.7722, 0.3032, 0.9291], ["O", 0.9774, 0.3239, 0.9922], ["O", 0.1106, 0.9663, 0.5219], ["Ti", 0.757, 0.2002, 0.2381], ["P", 0.2831, 0.9063, 0.9594], ["P", 0.8843, 0.0761, 0.7735], ["Ti", 0.6819, 0.4026, 0.4472], ["O", 0.2177, 0.0471, 0.7269], ["O", 0.8659, 0.8973, 0.2967], ["O", 0.7703, 0.3552, 0.5574], ["O", 0.9961, 0.1079, 0.8334], ["O", 0.8799, 0.9841, 0.4991], ["O", 0.1181, 0.1606, 0.1188], ["P", 0.4913, 0.1451, 0.7425], ["P", 0.4735, 0.2342, 0.3872], ["O", 0.6411, 0.7935, 0.0062], ["O", 0.2914, 0.9665, 0.4205], ["P", 0.3413, 0.7305, 0.5484], ["O", 0.1644, 0.2612, 0.895], ["Ti", 0.1258, 0.0177, 0.1558], ["Ti", 0.2202, 0.6832, 0.2967], ["O", 0.765, 0.55, 0.7388], ["O", 0.5769, 0.5094, 0.5247], ["O", 0.0603, 0.2335, 0.6611], ["O", 0.3277, 0.8409, 0.6239]]}, "run_times": ["r²SCAN and HSE06 on the channel's crystal in our DFT code (4 atoms): 11 s on 16 vCPUs (Intel Xeon).", "melt, quench and vibrations of the glass with PET-MAD, 6 runs (112 atoms): 2,794 to 4,199 s each on 4 vCPUs (AMD EPYC).", "r²SCAN relaxation of the glass in our DFT code, 6 runs (112 atoms): 216 to 617 s each on 16 vCPUs (AMD EPYC, Intel Xeon).", "levels of the glass in our DFT code, once with HSE06 and twice with dielectric-dependent PBE0, 6 runs (112 atoms): 343 to 1,052 s each on 16 vCPUs (AMD EPYC, Intel Xeon).", "melt and quench of the insulator on the channel with PET-MAD, 10 runs (289 atoms): 825 to 2,296 s each on 16 vCPUs (AMD EPYC, Intel Xeon).", "r²SCAN relaxation of the stack in our DFT code, 10 runs (379 atoms): 388 to 949 s each on 16 vCPUs (AMD EPYC, Intel Xeon)."]}